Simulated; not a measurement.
{"formula": "Ta2Fe3Co", "space_group": "P6_3/mmc", "property": "magnetic ground state among collinear orders", "method": {"name": "r²SCAN", "program": "dft", "known_error": "On metals of V to Ni other than oxides and halides in our tests, it told rightly whether a magnet has a net moment or is an antiferromagnet in 82 of 96, made strong magnets' net moments 14% too large on average, and gave moments to 13 of 22 that have no magnetic order. Its competing phases and elements may have used any of our builds. Put on one zero, their energies agreed within 0.13 meV per atom in nine of ten, but about one magnetic run in fifty ended in another state."}, "notes": ["The moments are spins alone, and a site's is that within a sphere whose radius is about 0.4 of its atom's shortest bond.", "The values with spin–orbit coupling rest on a further run, with no atom moved and the spins started along c. All the others leave it out.", "The polarisation is averaged over about 0.1 eV.", "Moments that are too large can reverse the polarisation's sign, as they do in iron.", "r²SCAN puts the magnetic metals Cr, Fe and Co too low in energy beside many of their compounds, so one that has been made can seem unstable, most of all where that element is among its competing phases.", "In our tests r²SCAN made most magnetic metals' net moments too large, a few by over half. A weak moment can be several times too large, and even a large one may not be real."], "caution": "Some of these results are doubtful; see the notes after them.", "structure": {"cell": {"a": 4.849, "c": 7.864}, "sites": [["Ta", "4f", "1/3", "2/3", 0.0561], ["Fe", "6h", 0.8309, 0.6618, 0.25], ["Co", "2a", 0, 0, 0]], "relaxed_in": "r²SCAN", "starting_structure": "a calculated one from the Alexandria database"}, "values": {"magnetic_order": "ferromagnetic", "kind_of_order_is_decided_in_this_method": true, "net_moment_μB_per_formula_unit": 8.2, "magnetisation_T": 1.19, "site_moments_μB": {"Ta": -0.18, "Fe": 2.48, "Co": 1.76}, "spin_polarisation_at_fermi_level_percent": 3, "with_spin_orbit": {"sizes_of_spin_moments_μB": {"Ta": 0.17, "Fe": 2.46, "Co": 1.77}, "net_spin_moment_μB_per_formula_unit": 8.17}, "without_it_on_the_same_k_points": {"sizes_of_spin_moments_μB": {"Ta": 0.17, "Fe": 2.47, "Co": 1.77}, "net_spin_moment_μB_per_formula_unit": 8.2}, "list_of_orders": [{"order": "parallel spins", "energy_meV_per_magnetic_atom": 0}, {"order": "spins opposed in none of the Fe–Fe pairs at 2.39 Å and 1/3 of the Co–Fe pairs at 2.43 Å", "energy_meV_per_magnetic_atom": 21}, {"order": "spins opposed in none of the Fe–Fe pairs at 2.39 Å and half of the Co–Fe pairs at 2.43 Å (1.3 μB on Co)", "energy_meV_per_magnetic_atom": 37}]}, "ground_state": {"method": "r²SCAN", "program": "dft", "energy_above_hull_meV_per_atom": 44}, "notes_on_the_results": {"notes": ["By their coarse meshes of k-points, the list's energies can be several meV off.", "This is the lowest state found from ten collinear starts. The list's distances and energies, per Fe or Co atom, are from rougher runs with fewer k-points, on the structure relaxed from parallel spins. With the two compared states relaxed and with the full k-points, the best other state lies 8.6 meV per Fe or Co atom higher. The list leaves out further states, from +60 up.", "The best other state, which lay at +21 meV per Fe or Co atom in the rougher runs, has relaxed into a structure that differs from the ground state's by a strain of up to 1.9% and shifts of up to 0.03 Å. A start with parallel spins that is relaxed from there reaches no clearly lower form."]}}